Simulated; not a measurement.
{"property": "hyperfine couplings of a paramagnetic defect, as ESR and ENDOR would see them", "host": "silicon", "formula": "Si", "defect": "B on a site of Si next to an interstitial Cr", "symbol": "B_Si–Cr_i", "charge": 1, "spin_S": "2", "method": "Every coupling is calculated by DFT, and not measured, in the plane-wave PAW program VASP 6.6.1 (a patched build), with the tensors as in Szász, Hornos, Marsman and Gali (Phys. Rev. B 88, 075202). Each is under its method's name: the screened hybrid HSE06; DD-PBE0, an unscreened hybrid with a share of 1/ε∞ = 0.089 of exact exchange (with ε∞ from HSE06 in our DFT code); the meta-GGA r²SCAN; or the GGA PBEsol. With less exact exchange a trapped carrier tends to spread further. The cell has 216 sites, on r²SCAN's lattice from our DFT code, with the Γ point alone, a cutoff of 400 eV and the PAW files B, Cr_pv and Si_GW. The starting structure and the spin came from an earlier search over sites, shapes and spins, in r²SCAN and HSE06 in our DFT code. HSE06 relaxed it at that spin, aiming at forces under 0.05 eV/Å. Each method was then made self-consistent at that one structure and spin, from HSE06's orbitals. To show the one k-point's error, which is probably smaller in the hybrids, PBEsol was also run on a 2×2×2 Monkhorst–Pack mesh. The contact term includes VASP's perturbative term for the core's polarisation at B and Cr, which VASP finds with a GGA's potential in every method. It leaves out the frozen core's polarisation at Si. No zero-field splitting is given, since this method can't give one for spins on heavier atoms or on separate anions. The calculation is scalar-relativistic, with no spin–orbit coupling, and so has no g shift and no orbital term. It has no vibrations either. Nuclear spins, moments and abundances are from EasySpin's table, after Stone (IAEA INDC(NDS)-0658 and 0650).", "lab_check": "For transition-metal guests' own nuclei, the method missed its check against 28 measured couplings: HSE06's median error in a coupling's size was 39%, with 8 within 30%. DD-PBE0's was 39%, r²SCAN's 51% and PBEsol's 48%. Even the 16 d³ and d⁵ ions of V to Fe, which have little orbital moment, were all too small in size in HSE06, by 30 to 57%. The 5 d⁷ and d⁸ ions of Co, Ni and Cu, whose orbital term is left out, were all too large, by 15 to 216%. For nuclei other than transition-metal guests' own, the method passed its check against 73 measured couplings of 45 centres: HSE06's median error in a coupling's size was 7%, with 65 within 30%. DD-PBE0's was 7%, r²SCAN's 10% and PBEsol's 19%. HSE06's median error in 16 measured quadrupole couplings' sizes was 8%, and 58 of 71 centres had the point group of their source's model. Signs weren't checked, and many of the measured values were read from abstracts or from others' tables. Another 8 measured centres have no finished calculation.", "known_error": "In tests in HSE06 on a few centres, the largest coupling of the atom with the most spin changed by up to 7% in a cell twice as large (5 centres, in SiC, AlN, Si₃N₄ and HfO₂), by up to 3% with a higher cutoff and finer grids (9 centres), and by under 1% when relaxed further (10). In the first two of those tests, weaker couplings changed by up to 11% and 6%. All of those were at the Γ point. For five more centres in smaller cells of InGaZnO₄, In₂O₃ and ZnO, three of them at a mean-value point, the higher cutoff and finer grids changed none by over 4%. In narrower gaps the spin reaches further, and the errors are larger: for Se⁺ in Si, in PBEsol, 512 sites on a mesh changed the nearest Si's coupling by about 20%, and a weaker one by over a factor of two. Each PAW file was tested on a few small radicals or free ions, against all-electron X2C in PySCF in the same functional, with the coupling's operator by our own code. Each isotope below has VASP's error in a for the worst test with s-like spin, and for the worst with pure p or d spin, whose a comes from polarisation alone, where there was such a test. Those errors are percentages of the all-electron HSE06 value, and a positive one lies on the side away from zero. With p or d spin, much of r²SCAN's and PBEsol's difference from HSE06 in a is this error in the core's treatment, so b and the atoms' spins compare the functionals more fairly. The field gradients weren't tested in that way. Quadrupole couplings of B, Zn, Ga, Ge and In may be somewhat off. Searching 61 defects again, with three times the random moves, found a lower state at 7 of their 183 stable charges (4%).", "definitions": "Couplings are for H = S·A·I, with the state's whole spin S, and include the sign of the isotope's magnetic moment. The isotropic part a is the contact term. The axial part b is half of the dipolar principal value of largest size, so an axial tensor has a + 2b along its axis and a − b across it. At g = 2, 28.0 MHz splits a line by 1 mT. Vzz is the electric field gradient's principal value of largest size, and η is |Vxx − Vyy|/|Vzz|. In the methods other than HSE06, b and Vzz are from the principal values whose axes lie nearest to HSE06's. An atom's spin is the net spin, in electrons, of all the space that is nearer to it than to any other atom, so a vacancy's is shared among its neighbours. The parts by angular momentum are those within its PAW sphere, which misses much of a diffuse orbital and can take in some of a neighbour's. Places are in Å from the defect's middle. They and the axes are in the Cartesian frame of the primitive cell below. A small v is a vacancy.", "notes": ["In PBEsol on the mesh a level is partly filled, or a filled one lies above an empty one, so there the state isn't a gapped ground state at this spin.", "Spin lies in the d shell of Cr. Except in high-spin d⁵ and octahedral d³, the missing orbital term can change its couplings by up to a factor of three, or even their sign."], "structure_in_HSE06": {"in_words": "One B lies on a 4-fold site of Si, with 4 Si at 2.09 to 2.19 Å and 1 Cr at 2.23 Å. One Cr lies between the sites, with 1 B at 2.23 Å and 9 Si at 2.47 to 2.82 Å. Those two atoms are 2.23 Å apart.", "atoms_as_element_x_y_z_spin": ["B 0.64 -0.65 -0.64 -0.01", "Cr -0.64 0.65 0.64 3.47", "Si 1.83 -1.88 -1.83 0.01", "Si 1.96 0.55 0.59 0.05", "Si -0.59 0.55 -1.96 0.05", "Si -0.60 -1.96 0.60 0.04", "Si 0.75 2.05 2.12 0.05", "Si -2.12 2.04 -0.75 0.05", "Si -2.11 -0.77 2.10 0.05", "Si -0.72 3.38 0.72 0.03", "Si -0.72 0.68 3.46 0.04", "Si -3.46 0.68 0.72 0.04"]}, "spin_on_all_atoms_by_element": {"HSE06": {"B": -0.01, "Cr": 3.46, "Si": 0.54}, "DD-PBE0": {"B": 0.02, "Cr": 3.2, "Si": 0.78}, "r²SCAN": {"B": 0.03, "Cr": 3.42, "Si": 0.55}, "PBEsol": {"B": 0.06, "Cr": 2.85, "Si": 1.1}, "PBEsol on the mesh": {"B": 0.05, "Cr": 2.94, "Si": 1.02}}, "isotopes": {"⁵³Cr": {"I": "3/2", "γ/2π_MHz/T": -2.411, "Q_barn": -0.15, "natural_abundance_percent": 9.501, "tests_on_radicals": {"with pure d spin": {"all_electron_a_in_HSE06_MHz": 62.9, "VASP's_error_percent": {"HSE06": 1, "r²SCAN": 27, "PBEsol": 7}}}}, "¹¹B": {"I": "3/2", "γ/2π_MHz/T": 13.663, "Q_barn": 0.04059, "natural_abundance_percent": 80.1, "tests_on_radicals": {"with s-like spin": {"all_electron_a_in_HSE06_MHz": 375, "VASP's_error_percent": {"HSE06": 1, "r²SCAN": 2, "PBEsol": 4}}, "with pure p spin": {"all_electron_a_in_HSE06_MHz": -22.0, "VASP's_error_percent": {"HSE06": 99, "r²SCAN": -81, "PBEsol": 5}}, "VASP's_error_in_b_in_HSE06_percent": 2}}, "²⁹Si": {"I": "1/2", "γ/2π_MHz/T": -8.465, "natural_abundance_percent": 4.6832, "tests_on_radicals": {"with s-like spin": {"all_electron_a_in_HSE06_MHz": -416, "VASP's_error_percent": {"HSE06": 1, "r²SCAN": -5, "PBEsol": 2}}, "with pure p spin": {"all_electron_a_in_HSE06_MHz": -145, "VASP's_error_percent": {"HSE06": 3, "r²SCAN": -15, "PBEsol": 8}}, "VASP's_error_in_b_in_HSE06_percent": -1}}}, "about_the_shells": "No symmetry was imposed on the runs. The approximate point group has those of the crystal's operations that keep the nearby atoms within 0.07 Å (0.2 Å in a flexible network, if its bonds match), and the main spins and their couplings within 15%, in HSE06 or on a mesh if one was run. Spins and tensors are averaged over it, since the supercell and its k-point often have less symmetry than the defect. Where they split like nuclei by more than that, the group found is too low. A shell is the nuclei of one element that lie about as far from the defect's middle and whose principal values match within about 5% of the largest, by symmetry or by chance. Its values are their mean, and its place, neighbours and axis are those of one of them. Only the defect's own atoms, those with the most spin and the most strongly coupled are given, and none that lies nearly as close to the defect's image in the next cell. The values are for one frozen structure, whose spin can be gathered on fewer atoms than ESR finds. A real centre that hops or tunnels between like distortions shows their average, and one on another of the host's sites may differ.", "approximate_point_group": "Cs", "shells": [{"nucleus": "⁵³Cr", "count": 1, "role": "the defect's own and the one with the most spin in HSE06", "place_Å": "-0.64 0.65 0.64", "neighbours": "1 B at 2.23 Å and 9 Si at 2.47 to 2.82 Å", "spin_on_each_atom": {"HSE06": 3.465, "DD-PBE0": 3.197, "r²SCAN": 3.422, "PBEsol": 2.848, "PBEsol on the mesh": 2.936}, "spin_in_its_sphere_in_HSE06": {"s": 0.031, "p": 0.038, "d": 3.269}, "isotropic_a_MHz": {"HSE06": 17.7, "DD-PBE0": 15.4, "r²SCAN": 8.41, "PBEsol": 14.3, "PBEsol on the mesh": 14.5}, "core's_part_of_a_in_HSE06_MHz": 46.5, "axial_b_MHz": {"HSE06": 3.96, "DD-PBE0": 3.17, "r²SCAN": 1.79, "PBEsol": 1.91, "PBEsol on the mesh": 2.23}, "principal_values_in_HSE06_MHz": [25.6, 13.9, 13.6], "axis_of_b_in_HSE06": "-0.05 1.00 0.05", "quadrupole_coupling_eQVzz/h_MHz": {"HSE06": -24.1, "DD-PBE0": -17.7, "r²SCAN": -9.09, "PBEsol": -8.69, "PBEsol on the mesh": -11.8}, "η_in_HSE06": 0.2}, {"nucleus": "¹¹B", "count": 1, "role": "the defect's own", "place_Å": "0.64 -0.65 -0.64", "from_the_nearest_atom_with_the_most_spin_Å": 2.23, "neighbours": "4 Si at 2.09 to 2.19 Å and 1 Cr at 2.23 Å", "spin_on_each_atom": {"HSE06": -0.005, "DD-PBE0": 0.02, "r²SCAN": 0.028, "PBEsol": 0.056, "PBEsol on the mesh": 0.047}, "spin_in_its_sphere_in_HSE06": {"s": -0.008, "p": -0.021}, "isotropic_a_MHz": {"HSE06": -9.59, "DD-PBE0": -7.4, "r²SCAN": -8.36, "PBEsol": -4.46, "PBEsol on the mesh": -5.43}, "core's_part_of_a_in_HSE06_MHz": 0.54, "axial_b_MHz": {"HSE06": -1.53, "DD-PBE0": -1.39, "r²SCAN": -1.14, "PBEsol": -0.97, "PBEsol on the mesh": -1.03}, "principal_values_in_HSE06_MHz": [-12.6, -9.3, -6.83], "quadrupole_coupling_eQVzz/h_MHz": {"HSE06": -0.87, "DD-PBE0": -0.86, "r²SCAN": -0.77, "PBEsol": -0.82, "PBEsol on the mesh": -0.83}, "η_in_HSE06": 0.89}, {"nucleus": "²⁹Si", "count": 2, "place_Å": "-2.12 2.04 -0.75", "from_the_nearest_atom_with_the_most_spin_Å": 2.47, "neighbours": "4 Si at 2.35 to 2.46 Å and 1 Cr at 2.47 Å", "spin_on_each_atom": {"HSE06": 0.052, "DD-PBE0": 0.076, "r²SCAN": 0.077, "PBEsol": 0.103, "PBEsol on the mesh": 0.096}, "spin_in_its_sphere_in_HSE06": {"s": -0.004, "p": 0.002, "d": 0.008}, "isotropic_a_MHz": {"HSE06": 9.06, "DD-PBE0": 8.03, "r²SCAN": 9.37, "PBEsol": 5.57, "PBEsol on the mesh": 5.47}, "axial_b_MHz": {"HSE06": -1.71, "DD-PBE0": -1.77, "r²SCAN": -1.35, "PBEsol": -1.43, "PBEsol on the mesh": -1.51}, "principal_values_in_HSE06_MHz": [11.1, 10.4, 5.64], "axis_of_b_in_HSE06": "0.72 -0.05 -0.69"}, {"nucleus": "²⁹Si", "count": 1, "place_Å": "1.83 -1.88 -1.83", "from_the_nearest_atom_with_the_most_spin_Å": 4.32, "neighbours": "1 B at 2.09 Å and 3 Si at 2.39 Å", "spin_on_each_atom": {"HSE06": 0.01, "DD-PBE0": 0.013, "r²SCAN": 0.002, "PBEsol": 0.015, "PBEsol on the mesh": 0.018}, "spin_in_its_sphere_in_HSE06": {"s": 0.004, "d": 0.002}, "isotropic_a_MHz": {"HSE06": -8.59, "DD-PBE0": -8.93, "r²SCAN": -6.69, "PBEsol": -8.32, "PBEsol on the mesh": -10.2}, "axial_b_MHz": {"HSE06": -0.38, "DD-PBE0": -0.48, "r²SCAN": -0.15, "PBEsol": -0.46, "PBEsol on the mesh": -0.53}, "principal_values_in_HSE06_MHz": [-9.36, -8.26, -8.16], "axis_of_b_in_HSE06": "0.58 -0.57 -0.58"}, {"nucleus": "²⁹Si", "count": 1, "place_Å": "-2.11 -0.77 2.10", "from_the_nearest_atom_with_the_most_spin_Å": 2.5, "neighbours": "4 Si at 2.35 to 2.45 Å and 1 Cr at 2.50 Å", "spin_on_each_atom": {"HSE06": 0.054, "DD-PBE0": 0.081, "r²SCAN": 0.107, "PBEsol": 0.118, "PBEsol on the mesh": 0.096}, "spin_in_its_sphere_in_HSE06": {"s": -0.003, "p": 0.004, "d": 0.007}, "isotropic_a_MHz": {"HSE06": 7.0, "DD-PBE0": 6.22, "r²SCAN": 4.73, "PBEsol": 3.79, "PBEsol on the mesh": 4.45}, "axial_b_MHz": {"HSE06": 0.9, "DD-PBE0": 1.16, "r²SCAN": 1.52, "PBEsol": 1.5, "PBEsol on the mesh": 1.12}, "principal_values_in_HSE06_MHz": [8.81, 6.94, 5.26]}, {"nucleus": "²⁹Si", "count": 3, "place_Å": "-3.49 3.45 -2.05", "from_the_nearest_atom_with_the_most_spin_Å": 4.81, "neighbours": "4 Si at 2.35 to 2.36 Å", "spin_on_each_atom": {"HSE06": 0.018, "DD-PBE0": 0.023, "r²SCAN": 0.016, "PBEsol": 0.028, "PBEsol on the mesh": 0.028}, "spin_in_its_sphere_in_HSE06": {"s": 0.002, "p": 0.005, "d": 0.001}, "isotropic_a_MHz": {"HSE06": -5.47, "DD-PBE0": -5.74, "r²SCAN": -6.28, "PBEsol": -5.53, "PBEsol on the mesh": -6.26}, "axial_b_MHz": {"HSE06": -0.68, "DD-PBE0": -0.81, "r²SCAN": -0.62, "PBEsol": -0.87, "PBEsol on the mesh": -0.87}, "principal_values_in_HSE06_MHz": [-6.84, -4.85, -4.73], "axis_of_b_in_HSE06": "-0.58 0.58 -0.57"}, {"nucleus": "²⁹Si", "count": 2, "place_Å": "-0.72 0.68 3.46", "from_the_nearest_atom_with_the_most_spin_Å": 2.82, "neighbours": "4 Si at 2.36 to 2.42 Å and 1 Cr at 2.82 Å", "spin_on_each_atom": {"HSE06": 0.037, "DD-PBE0": 0.049, "r²SCAN": 0.051, "PBEsol": 0.062, "PBEsol on the mesh": 0.055}, "spin_in_its_sphere_in_HSE06": {"s": 0.001, "p": 0.007, "d": 0.002}, "isotropic_a_MHz": {"HSE06": -3.25, "DD-PBE0": -2.48, "r²SCAN": -1.8, "PBEsol": -1.39, "PBEsol on the mesh": -2.65}, "axial_b_MHz": {"HSE06": -1.57, "DD-PBE0": -1.73, "r²SCAN": -1.79, "PBEsol": -1.77, "PBEsol on the mesh": -1.7}, "principal_values_in_HSE06_MHz": [-6.4, -2.06, -1.29], "axis_of_b_in_HSE06": "0.69 0.72 -0.06"}, {"nucleus": "²⁹Si", "count": 1, "place_Å": "-0.60 -1.96 0.60", "from_the_nearest_atom_with_the_most_spin_Å": 2.61, "neighbours": "1 B at 2.19 Å, 3 Si at 2.38 to 2.45 Å and 1 Cr at 2.61 Å", "spin_on_each_atom": {"HSE06": 0.036, "DD-PBE0": 0.046, "r²SCAN": 0.044, "PBEsol": 0.059, "PBEsol on the mesh": 0.056}, "spin_in_its_sphere_in_HSE06": {"s": -0.001, "p": 0.006}, "isotropic_a_MHz": {"HSE06": 2.19, "DD-PBE0": 1.82, "r²SCAN": 4.72, "PBEsol": 2.16, "PBEsol on the mesh": 1.34}, "axial_b_MHz": {"HSE06": -2.0, "DD-PBE0": -2.15, "r²SCAN": -1.72, "PBEsol": -1.93, "PBEsol on the mesh": -2.1}, "principal_values_in_HSE06_MHz": [5.15, 3.25, -1.81], "axis_of_b_in_HSE06": "0.70 -0.12 -0.70"}], "agreement_between_methods": {"about": "Each is against HSE06. The overlap is 1 − Σ|s − s′|/Σ(|s| + |s′|) over all atoms, and is 1 where their spins are the same. The counts and the mean are over the shells above that have a principal value of 5 MHz or more in HSE06, and the mean is of the changes' sizes, in the principal value whose axis lies nearest to that of HSE06's largest.", "DD-PBE0": {"overlap_of_the_atoms'_spins": 0.93, "shells_with_the_same_sign_of_a": "8 of 8", "same_strongest_shell": true, "mean_change_in_the_largest_principal_value_percent": 9}, "r²SCAN": {"overlap_of_the_atoms'_spins": 0.93, "shells_with_the_same_sign_of_a": "8 of 8", "same_strongest_shell": true, "mean_change_in_the_largest_principal_value_percent": 22}, "PBEsol": {"overlap_of_the_atoms'_spins": 0.84, "shells_with_the_same_sign_of_a": "8 of 8", "same_strongest_shell": true, "mean_change_in_the_largest_principal_value_percent": 23}}, "host_crystal": {"space_group": "Fd-3m", "primitive_cell_Å": ["0.0000 2.7221 -2.7221", "-2.7221 -2.7221 0.0000", "0.0000 2.7221 2.7221"], "supercell_matrix": [[-3, -6, -3], [-3, 0, 3], [-3, 0, -3]], "nearest_image_Å": 16.3}, "run_times": ["a rough start in PBEsol or PBEsol+U, an HSE06 relaxation, and the couplings in HSE06 and then in the three other methods, and in PBEsol on a mesh, in VASP (217 atoms): 9,049 s on 32 vCPUs (Intel Xeon)."]}